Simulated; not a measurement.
{"formula": "Co7Pt", "space_group": "Fm-3m", "property": "orbital make-up of the electronic states", "method": {"name": "r²SCAN, with Löwdin's projections of the states", "program": "our DFT code", "known_error": "In our tests on 61 crystals, our DFT code and VASP agreed within 0.05 eV on a centre and 1 point on a share nine times in ten, but another choice of orbitals often changes a share by 10 to 60% of itself, and typically moves a centre by 0.1 eV, or by 0.3 for an early metal's d and 0.7 for a metal's p."}, "notes": ["Our DFT code projects the states on free atoms' orbitals, made orthogonal by Löwdin's method, and our own script averages over energy, so counts and shares are approximate.", "A shell's centre is the mean energy of the middle 80% of its filled states, over all its element's atoms, and its marks are the means around their 10% and 90% points. Its count includes its share of the bonds, so a formally empty shell has one too.", "Energies are from the Fermi level, and states are counted down to −12 eV. A shell may have gaps between its marks, so its centre is a mean and needn't be a level. Weight in a distant band can pull a mark far out, and the centre too.", "Densities of states are of both spins, and are converged to about 5%, except beside narrow peaks and in dips. Those at the Fermi level are averaged over about 0.1 eV, so beside a steep edge they take in its tail.", "The rest of the states lies in shells that aren't named, such as most elements' outer s, or in no orbital, as between the atoms. Most metals' empty p shells aren't projected on, so their neighbours' counts and shares take in part of that weight.", "These states are calculated without spin–orbit coupling, which would split Pt 5d.", "The remaining notes are on the crystal's structure and ground state.", "r²SCAN puts the magnetic metals Cr, Fe and Co too low in energy beside many of their compounds, so one that has been made can seem unstable, most of all where that element is among its competing phases.", "r²SCAN can give a metal moments that are too large, or that the real one lacks, and can choose the wrong order."], "values": {"filled_shells": {"Co 3d": {"electrons_per_atom": 7.7, "centre_eV": -2.94, "lower_mark_eV": -5.2, "upper_mark_eV": -1.0}, "Pt 5d": {"electrons_per_atom": 9.0, "centre_eV": -4.6, "lower_mark_eV": -6.4, "upper_mark_eV": -1.6}}, "states_at_the_fermi_level_per_eV_per_atom": 0.81, "mean_states_per_eV_per_atom_in_ranges_from_the_fermi_level": {"−1.5 to 0 eV": 0.93, "−0.3 to 0 eV": 0.72, "0 to 0.3 eV": 0.89, "0 to 1.5 eV": 1.18}, "shares_at_the_fermi_level_percent": {"Co 3d": 83, "Pt 5d": 4, "the rest": 12}, "states_at_the_fermi_level_per_eV_per_atom_of_its_element": {"Co 3d": 0.77, "Pt 5d": 0.28}}, "structure": {"cell": {"a": 7.182}, "sites": [["Co", "4a", 0, 0, 0], ["Co", "24d", 0, 0.25, 0.25], ["Pt", "4b", 0.5, 0.5, 0.5]], "relaxed_in": "r²SCAN", "starting_structure": "a calculated one from the Alexandria database"}, "ground_state": {"method": "r²SCAN", "program": "our DFT code", "energy_above_hull_meV_per_atom": 49, "magnetic_order": "ferromagnetic"}, "notes_on_the_results": {"notes": ["Within 1.5 eV of the Fermi level the density of states, per eV and atom and averaged over about 0.1 eV, is highest (1.61) at +1.00 eV. It stays above half of that from −0.03 to +1.43 eV. Within 1.5 eV of the Fermi level it is lowest (0.65) at the upper end of that range."]}, "run_times": {"this_property": ["Our DFT code, r²SCAN single point with density of states (8 atoms, 9×9×9 k-mesh, 16×16×16 k-mesh for the density of states, spin-polarised): 21 s on 16 vCPUs (AMD EPYC)."]}}